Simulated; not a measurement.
{"formula": "MnGa3", "space_group": "Pnma", "property": "band gap", "method": {"name": "HSE06, without phonons or spin–orbit coupling", "program": "dft", "known_error": "In our tests HSE06 closed several narrow gaps, of up to 0.3 eV, and an optical one of 0.75 eV. A zero can also be false where the real crystal has a lower symmetry."}, "notes": ["The remaining notes are on the crystal's structure and ground state.", "r²SCAN can give a metal moments that are too large, or that the real one lacks, and can choose the wrong order."], "caution": "The crystal's structure or ground state is in some doubt; see the notes after the results.", "values": {"band_gap_eV": 0.0}, "structure": {"cell": {"a": 6.174, "b": 8.116, "c": 5.061}, "sites": [["Mn", "4c", 0.1548, 0.25, 0.1266], ["Ga", "4c", 0.5236, 0.25, 0.8752], ["Ga", "8d", 0.1852, 0.5292, 0.8964]], "relaxed_in": "r²SCAN", "starting_structure": "a guess, made by putting other elements into a known structure and scaling its cell"}, "ground_state": {"method": "r²SCAN", "program": "dft", "energy_above_hull_meV_per_atom": 77, "band_gap_eV": 0.0, "magnetic_order": "antiferromagnetic"}, "notes_on_the_results": {"notes": ["The remaining notes are on the crystal's structure and ground state.", "Another structure of this formula, one built by analogy with a form of FeGa₃, in space group P4_2/mnm, lies 11 meV per atom below the crystal."]}, "run_times": {"this_property": ["HSE06 single point with band energies (16 atoms, 90 k-points, bands at 9 k-points, spin-polarised): 2.3 min on 16 vCPUs (AMD EPYC).", "HSE06 single point (16 atoms, 90 k-points, spin-polarised): 95 s on 16 vCPUs (AMD EPYC).", "Together these used 62 vCPU-minutes."]}}